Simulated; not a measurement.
{"formula": "BiTiWO6", "space_group": "C2", "property": "lattice thermal conductivity", "of": {"temperature_K": 300}, "method": {"name": "harmonic phonons by finite displacements in r²SCAN+U", "program": "Our DFT code for the forces and phonopy 4.13 for the interpolation, with our own scripts for the force constants and sums", "known_error": "In our tests of r²SCAN, 11 of 136 crystals with a measured structure had an imaginary mode, and in 7 crystals whose lowest mode was at 20i to 73i cm⁻¹, VASP's lay within 9 cm⁻¹ of it."}, "notes": ["Wavevectors q are in the reciprocal axes of the conventional cell.", "The vibrations are calculated without spin–orbit coupling, which can shift them with such heavy atoms.", "The remaining notes are on the crystal's structure and ground state.", "The ground state's two gaps alone don't show whether spin–orbit coupling has inverted the bands.", "The gap in r²SCAN+U may be too narrow, but a U on Mo or W can also open a gap in a crystal that is really a metal.", "The magnetic orders were compared without spin–orbit coupling, which is strong on W, and can change which is lowest.", "r²SCAN+U can choose the wrong magnetic order, or give one to a crystal that really has none.", "A U can give moments to a compound with one d electron that really has none, as it does the metal SrVO₃, and VO₂, whose ions really pair.", "With a U, an order of the d orbitals can distort a crystal far more than it really does."], "caution": "Some of these results are doubtful; see the notes after them.", "structure": {"cell": {"a": 5.19, "b": 9.082, "c": 9.907, "beta": 90.34}, "sites": [["Bi", "4c", 0.001, 0, 0.2503], ["Ti", "2a", 0, 0.6535, 0], ["Ti", "2b", 0, 0.325, 0.5], ["W", "2a", 0, 0.3281, 0], ["W", "2b", 0, 0.6582, 0.5], ["O", "4c", 0.1311, 0.4942, 0.8889], ["O", "4c", 0.1316, 0.491, 0.3949], ["O", "4c", 0.1753, 0.1755, 0.3895], ["O", "4c", 0.1811, 0.8061, 0.395], ["O", "4c", 0.1865, 0.171, 0.8909], ["O", "4c", 0.1928, 0.8066, 0.896]], "relaxed_in": "r²SCAN+U (U = 1.4 eV on Ti and 3 eV on W)", "starting_structure": "a calculated one from the Alexandria database"}, "values": {"conductivity_W_per_m_K": null}, "ground_state": {"method": "r²SCAN+U", "program": "our DFT code", "energy_above_hull_meV_per_atom": 59, "magnetic_order": "ferromagnetic"}, "notes_on_the_results": {"notes": ["No conductivity was calculated, since the Boltzmann equation needs every phonon to be real.", "There are imaginary modes at 6 of the 6 wavevectors that were calculated. The lowest calculated mode is 727i cm⁻¹ at q = (0, 0, 1/2). It has 90% of its kinetic energy on O. O moves furthest. So the crystal, as calculated, would distort at 0 K.", "With a Hubbard U, so large an imaginary mode probably means that the electrons' calculated state is itself unstable, or nearly so, to an order of charges or orbitals that its cell or symmetry leaves out. It then doesn't show that the real crystal distorts. So none of its frequencies counts as a value.", "Its d or f orbitals are ordered, and how its modes split depends on which of their states the search found.", "The remaining notes are on the crystal's structure and ground state.", "The crystal's relaxation began in space group P-31c with 18 atoms in the primitive cell, and didn't keep that symmetry."]}, "run_times": {"this_property": ["Our DFT code, r²SCAN+U single point, 253 runs (spin-polarised): from 27 s (18 atoms, 128 k-points) to 2.5 min (36 atoms, 64 k-points) on 16 vCPUs, summing to 6.1 h.", "Our DFT code, PBEsol+U single point, 4 runs (18 atoms, spin-polarised): from 13 s (24 k-points, light settings) to 28 s (48 k-points) on 4 vCPUs (AMD EPYC), summing to 78 s.", "Our DFT code, PBEsol+U search for the lowest filling of the orbitals, 2 runs (18 atoms, 12 k-points, spin-polarised, light settings): 14 to 95 s each on 4 vCPUs (AMD EPYC).", "Our DFT code, PBEsol+U relaxation, 2 runs (18 atoms, spin-polarised): 23 s (160 k-points, 2 steps) and 29 s (48 k-points, 9 steps) on 16 vCPUs (AMD EPYC).", "Our DFT code, PBEsol+U single point with band energies, 2 runs (18 atoms, 160 k-points, spin-polarised): 22 s (bands at 16 k-points) and 29 s (bands at 80 k-points) on 16 vCPUs (AMD EPYC).", "Our DFT code, PBEsol+U DFPT permittivity and Born charges with their ground state (18 atoms, 96 k-points, 256-point k-mesh for the field's response in a reduced basis, spin-polarised): 7.2 min on 16 vCPUs (AMD EPYC).", "phonopy, phonon spectrum and thermal properties from given force constants (18 atoms): 12 s on 4 vCPUs (AMD EPYC).", "phonopy, phonon density of states from given force constants (18 atoms): 5 s on 4 vCPUs (AMD EPYC).", "Together these used 101 vCPU-hours."]}}